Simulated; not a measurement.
{"formula": "TiNi", "space_group": "Pm-3m", "property": "relaxed structure and ground state", "method": {"name": "revPBE+D3", "program": "dft", "in_general": "The crystal is relaxed with density functional theory in a plane-wave PAW code, using revPBE+D3, with spin. That is revPBE, a GGA functional, with the D3(BJ) correction for dispersion forces. DFT starts from a learned potential's guess (PET-MAD or PET-OMat) where that lies near the starting structure, and from the starting structure too where the guess goes far. A few collinear magnetic orders are tried wherever a moment survives, and the relaxation keeps the starting symmetry unless such an order lowers it. All this is at 0 K, for perfectly ordered crystals, without zero-point energy, spin–orbit coupling or a Hubbard U."}, "structure": {"cell": {"a": 2.95}, "sites": [["Ti", "1a", 0, 0, 0], ["Ni", "1b", 0.5, 0.5, 0.5]], "relaxed_in": "revPBE+D3", "starting_structure": "a calculated one from the Materials Project", "before_relaxation": {"space_group": "Pm-3m", "cell": {"a": 2.988}, "sites": [["Ti", "1a", 0, 0, 0], ["Ni", "1b", 0.5, 0.5, 0.5]]}}, "values": {"volume_Å3_per_atom": 12.84, "density_g_per_cm3": 6.89, "formation_energy_eV_per_atom": -0.374, "band_gap_eV": 0.0, "magnetic_order": "none"}, "notes_on_the_results": {"notes": ["Relaxed TiNi: space group Pm-3m, 2 atoms in the primitive cell, 12.84 Å³ per atom, 6.89 g/cm³", "Neighbours: Ti has 8 Ni at 2.56 Å and 6 Ti at 2.95 Å. Ni has 8 Ti at 2.56 Å and 6 Ni at 2.95 Å.", "Formation energy: −0.374 eV per atom, from ω-Ti (space group P6/mmm; revPBE+D3 puts this form 19 meV per atom lower than hcp Ti) and ferromagnetic fcc Ni (space group Fm-3m).", "Magnetism: no moments. No lower state came from starting with parallel or opposed spins.", "Band gap (revPBE+D3): none, so it is a metal. The density of states at the Fermi level, averaged over about 0.1 eV, is 1.33 per eV per atom."]}, "run_times": {"this_calculation": ["revPBE+D3 single point, 12 runs: from 1 s (2 atoms, 2,048 k-points, light settings) to 11 s (4 atoms, 1,024 k-points, spin-polarised, light settings) on 4 vCPUs, summing to 63 s.", "revPBE+D3 relaxation, 2 runs (2 atoms): 4 s (3,456 k-points, 4 steps) and 7 s (8,788 k-points, 3 steps) on 4 vCPUs (AMD EPYC).", "revPBE+D3 single point with band energies (2 atoms, 13×13×13 k-mesh, bands at 288 k-points): 3 s on 4 vCPUs (Intel Xeon).", "s-dftd3, D3 dispersion energies at several volumes (2 atoms): 1 s on 4 vCPUs (AMD EPYC).", "Together these used 5.2 vCPU-minutes."]}}